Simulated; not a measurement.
{"formula": "Sr2YPt9", "space_group": "R-3m", "property": "electric field gradients and quadrupole couplings", "method": {"name": "r²SCAN", "program": "dft", "known_error": "These runs use's own PAW data, which differ from the ground state's."}, "notes": ["The gradients are for atoms at rest. Vzz is the tensor's principal value of largest size. A coupling is the size of eQVzz/h, for the isotope's tabulated quadrupole moment Q (Stone, IAEA, INDC(NDS)-0833, 2021). A site's number counts its element's sites in the structure's order.", "Spin–orbit coupling is left out, which can move the gradients at and beside Pt. In our tests it moved some heavy elements' by next to nothing, and Bi's in Bi₂Se₃ by over half."], "caution": "Some of these results are doubtful; see the notes after them.", "structure": {"cell": {"a": 5.4, "c": 26.991}, "sites": [["Sr", "6c", 0, 0, 0.1417], ["Y", "3a", 0, 0, 0], ["Pt", "3b", 0, 0, 0.5], ["Pt", "6c", 0, 0, 0.3325], ["Pt", "18h", 0.166, 0.834, 0.2509]], "relaxed_in": "r²SCAN", "starting_structure": "a calculated one from the Alexandria database"}, "values": {"sites": {"Sr": {"Vzz_1e21_V_per_m2": -0.51, "asymmetry": 0.0, "isotope": "87Sr", "quadrupole_coupling_size_MHz": 3.76, "highest_NQR_line_MHz": 0.626}, "Y": {"Vzz_1e21_V_per_m2": 10.5, "asymmetry": 0.0}, "Pt1": {"Vzz_1e21_V_per_m2": -26.0, "asymmetry": 0.0, "Vzz_axis": "along c"}, "Pt2": {"Vzz_1e21_V_per_m2": -12.4, "asymmetry": 0.0, "Vzz_axis": "along c"}, "Pt3": {"Vzz_1e21_V_per_m2": -20.8, "asymmetry": 0.68, "Vzz_axis": "at 32° to its shortest bond (to Pt)"}}}, "ground_state": {"method": "r²SCAN", "program": "dft", "energy_above_hull_meV_per_atom": 51, "magnetic_order": "none"}, "notes_on_the_results": {"notes": ["By Löwdin's projections in the DFT code, Pt1's d orbitals hold 8.99 electrons, and dxy + dx²−y² − (dxz + dyz)/2 − dz² is +0.20, with z along the axis of Vzz; Pt2's d orbitals hold 9.05 electrons, and dxy + dx²−y² − (dxz + dyz)/2 − dz² is +0.20, with z along the axis of Vzz; Pt3's d orbitals hold 8.99 electrons, and dxy + dx²−y² − (dxz + dyz)/2 − dz² is +0.16, with z along the axis of Vzz. These counts move charge from anions to cations, so they compare only between sites with like neighbours, and to about 0.03 electron. A positive imbalance makes Vzz more positive, but uneven p orbitals, which aren't counted, often outweigh it.", "The gradient at Pt1, Pt2 and Pt3 is what is left of large parts that cancel.", "At Sr and Y, a coarser mesh of k-points may change the gradient by up to a quarter, or by 0.04 × 10²¹ V/m² where it is small.", "We haven't compared a gradient at Pt1, Pt2 and Pt3 with measurement, so the known error doesn't cover it."]}, "run_times": {"this_property": ["r²SCAN single point with electric field gradients (12 atoms, 864 k-points): 43 s on 4 vCPUs (Intel Xeon).", "r²SCAN single point with electric field gradients on a coarser k-mesh as a check (12 atoms, 500 k-points): 27 s on 4 vCPUs (Intel Xeon).", "r²SCAN single point (12 atoms, 500 k-points): 51 s on 4 vCPUs (Intel Xeon).", "Together these used 8.1 vCPU-minutes."]}}